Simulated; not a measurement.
{"formula": "La3Ga3Al2", "space_group": "Cmcm", "property": "plasma frequency and Fermi velocity", "method": {"name": "r²SCAN", "program": "The DFT code and BoltzTraP2 26.3.1", "known_error": "In our tests on 28 metals, its plasma frequencies missed the measured ones by 13% in the median and were mostly too high, most of all in the magnets Fe and FeSn, at 1.7 and 2.6 times the measured."}, "notes": ["BoltzTraP2 interpolated the bands from 700 irreducible k-points. The sums over the Fermi surface are at 300 K, without spin–orbit coupling. The plasma frequency is Drude's, unscreened. All electrons are taken to have one mean free path λ, which isn't calculated. Correlations that make electrons heavier are left out.", "These are the figures of the magnetic order that is given, and can change much with that order."], "caution": "The crystal's structure or ground state is in some doubt; see the notes after the results.", "values": {"plasma_frequency_eV": 1.88, "rms_fermi_velocity_1e5_m_per_s": 2.94, "resistivity_times_mean_free_path_1e-16_ohm_m2": 43.4, "lowest_plasma_frequency_eV": 1.13, "highest_plasma_frequency_eV": 2.24, "resistivity_times_mean_free_path_along_best_axis_1e-16_ohm_m2": 32.9, "resistivity_times_mean_free_path_along_worst_axis_1e-16_ohm_m2": 102}, "structure": {"cell": {"a": 4.442, "b": 11.781, "c": 15.04}, "sites": [["La", "4c", 0, 0.1399, 0.25], ["La", "8f", 0, 0.4297, 0.1078], ["Ga", "4c", 0, 0.8478, 0.25], ["Ga", "8f", 0, 0.1348, 0.0403], ["Al", "8f", 0, 0.2741, 0.6001]], "relaxed_in": "r²SCAN", "starting_structure": "a calculated one from the Alexandria database"}, "ground_state": {"method": "r²SCAN", "program": "dft", "energy_above_hull_meV_per_atom": 41, "magnetic_order": "antiferromagnetic", "kind_of_order_is_decided_in_this_method": false}, "notes_on_the_results": {"notes": ["The plasma frequency is 2.24 eV along c, 2.08 along a and 1.13 along b, with a root mean square of 1.88. On their own k-mesh, these sums have 0.38 states per eV and atom at the Fermi level.", "The resistivity times λ is 32.9 × 10⁻¹⁶ Ω m² along c, 34.7 along a and 102 along b, with a harmonic mean of 43.4.", "The remaining notes are on the crystal's structure and ground state.", "The magnetic order is undecided, since the lowest states are too close to rank with confidence. Only some starts reach its moments, and DFT often gives such a metal moments that the real one lacks, so this one's may not be real."]}, "run_times": {"this_property": ["r²SCAN single point with band energies, 7 runs (16 atoms, 288 k-points, spin-polarised): from 64 s (bands at 50 k-points) to 3.9 min (bands at 700 k-points) on 16 vCPUs (AMD EPYC), summing to 19 min.", "BoltzTraP2, band interpolation and Boltzmann transport, 4 runs (16 atoms): from 3 s (18 bands, 50 irreducible k-points) to 8 s (20 bands, 700 irreducible k-points) on 4 vCPUs (AMD EPYC), summing to 19 s.", "Together these used 5.1 vCPU-hours."]}}